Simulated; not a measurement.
{"formula": "Pd6AuBi", "space_group": "Fm-3m", "property": "electric field gradients and quadrupole couplings", "method": {"name": "r²SCAN", "program": "our DFT code", "known_error": "In our tests on 74 crystals, 83 quadrupole couplings of various elements lay typically 10% from the measured ones, and within 25% four times in five, though small ones can be far off."}, "notes": ["The gradients are for atoms at rest. Vzz is the tensor's principal value of largest size. A coupling is the size of eQVzz/h, for the isotope's tabulated quadrupole moment Q (Stone, IAEA, INDC(NDS)-0833, 2021).", "Spin–orbit coupling is left out, which can move the gradients at and beside Au and Bi. In our tests it moved some heavy elements' by next to nothing, and Bi's in Bi₂Se₃ by over half.", "The gradient at Pd is what is left of large parts that cancel. In our repeats of gradients over 0.3 × 10²¹ V/m² that passed our other checks, our DFT code's and VASP's sizes differed by over a quarter at 3 of 36 sites of Pd and 12 of 55 of Pt."], "structure": {"cell": {"a": 8.048}, "sites": [["Pd", "24d", 0, 0.25, 0.25], ["Au", "4a", 0, 0, 0], ["Bi", "4b", 0.5, 0.5, 0.5]], "relaxed_in": "r²SCAN", "starting_structure": "a calculated one, made by putting other elements into a structure from the Materials Project or the Crystallography Open Database and relaxing it with the learned potential PET-OMat"}, "values": {"sites": {"Pd": {"Vzz_1e21_V_per_m2": 8.45, "asymmetry": 0.02, "Vzz_axis": "along ⟨110⟩ (towards a neighbouring Bi)", "isotope": "105Pd", "quadrupole_coupling_size_MHz": 135, "highest_NQR_line_MHz": 40.5}, "Au": {"Vzz_1e21_V_per_m2": 0.0}, "Bi": {"Vzz_1e21_V_per_m2": 0.0}}}, "ground_state": {"method": "r²SCAN", "program": "our DFT code", "energy_above_hull_meV_per_atom": 0, "magnetic_order": "none"}, "notes_on_the_results": {"notes": ["Among the atoms of Pd, Vzz lies along 6 different directions.", "By Löwdin's projections, Pd's d orbitals hold 9.41 electrons, and dxy + dx²−y² − (dxz + dyz)/2 − dz² is +0.09, with z along the axis of Vzz. These counts move charge from anions to cations, so they compare only between sites with like neighbours, and to about 0.03 electron. A positive imbalance makes Vzz more positive, but uneven p orbitals, which aren't counted, often outweigh it.", "The remaining notes are on the crystal's structure and ground state.", "An estimate puts this formula's other structure higher. It rests on a stored DFT result in our DFT code's r²SCAN+rVV10, shifted by a fit to the scale of our DFT code's r²SCAN. Only the shift depends on a structure that a learned potential relaxed."]}, "run_times": {"this_property": ["Our DFT code, r²SCAN single point with electric field gradients, 2 runs (8 atoms): 11 s (11×11×11 k-mesh) and 20 s (15×15×15 k-mesh) on 4 vCPUs (AMD EPYC).", "Our DFT code, r²SCAN single point (8 atoms, 9×9×9 k-mesh): 11 s on 4 vCPUs (AMD EPYC).", "Together these used 2.8 vCPU-minutes."]}}